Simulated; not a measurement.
{"formula": "Cs2LiScSb2", "space_group": "Ibam", "property": "refractive index and optical absorption", "method": {"name": "r²SCAN+rVV10 by independent particles, moved to HSE06's gap, without excitons, local fields, phonons or spin–orbit coupling", "program": "dft", "known_error": "In our tests on 54 crystals with direct gaps over 1.2 eV, it missed the refractive index measured below the gap by 3% on average, while Abbe numbers were about a quarter too high, and absorption near the edge was often only half the measured."}, "notes": ["If p, d or f levels of Sb form a band edge, spin–orbit coupling mixes them, which can brighten a weak or forbidden transition, though not one that parity forbids, and can shrink the spread between polarisations.", "The onsets share the error of HSE06's gap. In our tests on 150 semiconductors to which it gave 1 to 4 eV, HSE06 missed the measured gap by 0.3 eV on average, and was up to about 1 eV too narrow in ionic ones.", "Coordinates of k are in the reciprocal axes of the conventional cell.", "The remaining notes are on the crystal's structure and ground state.", "Without spin–orbit coupling, a narrow gap in r²SCAN+rVV10 of a compound of Sb, Te, Hg or Tl can be too wide as well as too narrow."], "caution": "Some of these results are doubtful; see the notes after them.", "structure": {"cell": {"a": 7.145, "b": 17.103, "c": 7.164}, "sites": [["Cs", "8j", 0.2228, 0.1791, 0], ["Li", "4a", 0, 0, 0.25], ["Sc", "4b", 0.5, 0, 0.25], ["Sb", "8j", 0.2362, 0.414, 0]], "relaxed_in": "r²SCAN+rVV10", "starting_structure": "a guess, made by putting other elements into another crystal's structure, and relaxing or resizing it with learned potentials"}, "values": {"refractive_index_at_long_wavelengths": 2.6, "electronic_permittivity": 6.78, "refractive_index_at_589_nm": 3.13, "refractive_index_at_589_nm_by_polarisation": {"along a": 3.18, "along b": 2.94, "along c": 3.32}, "birefringence_at_long_wavelengths": 0.232, "birefringence_at_589_nm": 0.382, "abbe_number": null, "onset_of_direct_absorption_at_1_per_μm_eV": 1.88, "onset_above_band_gap_eV": 0.34, "onset_of_direct_absorption_at_10_per_μm_eV": 2.38, "direct_absorption_at_589_nm_per_μm": 7.1, "efficiency_of_an_ideal_solar_cell_0.5_μm_thick_by_direct_absorption_percent": 22.0}, "ground_state": {"method": "r²SCAN+rVV10", "program": "dft", "energy_above_hull_meV_per_atom": 0, "magnetic_order": "none"}, "notes_on_the_results": {"notes": ["Every transition is moved up by 0.36 eV, which makes the least direct gap 1.61 eV, as in HSE06. The band gap in HSE06 is 1.54 eV, and without phonons nothing is absorbed between the two.", "The transition across r²SCAN+rVV10's least direct gap, at a point near k = (0.5, 0, 0), is weak: its Kane energy 2|p|²/m is 0.08 eV, as a mean over polarisations (0.00 along a, 0.24 along b and 0.00 along c). The first transition at that point whose mean Kane energy is 1 eV or more lies 0.30 eV higher.", "Some polarisation reaches 1 per μm at 1.87 eV, and at 2.34 eV all of them do, a spread of 0.47 eV. By axis, it is first reached at 2.12 eV along a, 2.34 eV along b and 1.87 eV along c.", "Up to 9 eV, the mean ε₂, smoothed by 0.1 eV, has peaks of 8.1 at 2.8 eV, 8.5 at 4.1 eV and 7.3 at 5.3 eV.", "Light of 589 nm lies above the direct gap, so the index there is the real part of a complex one, which we haven't tested and which can change fast with the wavelength. The mean index rises by 0.1921 from 656 to 486 nm, for an Abbe number of 11.1, which doesn't count, since the crystal absorbs at or near those wavelengths.", "Sunlight (AM1.5G) offers 27.7 mA/cm² above the band gap of 1.54 eV, of which a film 500 nm thick on a mirror, with no reflection at its front, absorbs 19.5 by direct transitions. With only the radiative loss of a perfect absorber with that gap, a film's efficiency would be 22.0%."]}, "run_times": {"this_property": ["HSE06 single point with band energies (12 atoms, 32 k-points, bands at 4 k-points): 24 s on 16 vCPUs (AMD EPYC).", "r²SCAN+rVV10 single point with independent-particle optics (12 atoms, 36 k-points, 18-point k-mesh for the optics, 147 bands, k·p interpolation between the k-points): 42 s on 4 vCPUs (AMD EPYC).", "r²SCAN+rVV10 single point with independent-particle optics (12 atoms, 36 k-points, 1 k-point for the optics, 31 empty bands): 29 s on 4 vCPUs (AMD EPYC).", "Together these used 11 vCPU-minutes."]}}